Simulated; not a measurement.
{"formula": "Ti6GeBi2", "space_group": "P-62m", "property": "electric field gradients and quadrupole couplings", "method": {"name": "r²SCAN", "program": "dft", "known_error": "In our tests on 74 crystals, 83 quadrupole couplings of various elements lay typically 10% from the measured ones, and within 25% four times in five, though small ones can be far off."}, "notes": ["The gradients are for atoms at rest. Vzz is the tensor's principal value of largest size. A coupling is the size of eQVzz/h, for the isotope's tabulated quadrupole moment Q (Stone, IAEA, INDC(NDS)-0833, 2021, and for Bi arXiv:2503.19488). A site's number counts its element's sites in the structure's order. The gradients are calculated with harder PAW data than usual, which can change the gradients at elements other than Bi by about a tenth.", "Spin–orbit coupling is left out, which can move the gradients at and beside Bi. In our tests it moved some heavy elements' by next to nothing, and Bi's in Bi₂Se₃ by over half."], "caution": "Some of these results are doubtful; see the notes after them.", "structure": {"cell": {"a": 7.191, "c": 3.779}, "sites": [["Ti", "3f", 0.3804, 0, 0], ["Ti", "3g", 0.7655, 0, 0.5], ["Ge", "1a", 0, 0, 0], ["Bi", "2d", "1/3", "2/3", 0.5]], "relaxed_in": "r²SCAN", "starting_structure": "a guess, made by putting other elements into another crystal's structure, and relaxing or resizing it with learned potentials"}, "values": {"sites": {"Ti1": {"Vzz_1e21_V_per_m2": -3.33, "asymmetry": 0.82, "isotope": "49Ti", "quadrupole_coupling_size_MHz": 19.9, "highest_NQR_line_MHz": 3.95}, "Ti2": {"Vzz_1e21_V_per_m2": -0.92, "asymmetry": 0.38, "isotope": "49Ti", "quadrupole_coupling_size_MHz": 5.52, "highest_NQR_line_MHz": 1.16}, "Ge": {"Vzz_1e21_V_per_m2": -5.82, "asymmetry": 0.0, "isotope": "73Ge", "quadrupole_coupling_size_MHz": 27.6, "highest_NQR_line_MHz": 4.6}, "Bi": {"Vzz_1e21_V_per_m2": 9.99, "asymmetry": 0.0, "Vzz_axis": "along c", "isotope": "209Bi", "quadrupole_coupling_size_MHz": 102, "highest_NQR_line_MHz": 17.0}}}, "ground_state": {"method": "r²SCAN", "program": "dft", "energy_above_hull_meV_per_atom": 12, "magnetic_order": "none"}, "notes_on_the_results": {"notes": ["By Löwdin's projections, Bi's p orbital along the axis of Vzz holds 1.28 electrons, and the two across it 1.32 each on average. These counts move charge from anions to cations, so they compare only between sites with like neighbours, and to about 0.03 electron. In our tests an imbalance of under 0.2 electron followed the gradient poorly.", "At Ti1, Ti2 and Ge, a coarser mesh of k-points may change the gradient by up to a quarter, or by 0.04 × 10²¹ V/m² where it is small.", "Where the asymmetry is near 1, Vzz's sign and axis say little."]}, "run_times": {"this_property": ["r²SCAN single point with electric field gradients (9 atoms, 3,168 k-points, 800 eV cutoff): 91 s on 16 vCPUs (AMD EPYC).", "r²SCAN single point with electric field gradients (9 atoms, 1,377 k-points, 800 eV cutoff): 2.0 min on 4 vCPUs (AMD EPYC).", "r²SCAN single point (9 atoms, 637 k-points): 30 s on 4 vCPUs (AMD EPYC).", "Together these used 34 vCPU-minutes."]}}